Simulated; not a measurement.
{"formula": "Ag5SiO4", "space_group": "Pnnm", "property": "electric field gradients and quadrupole couplings", "method": {"name": "r²SCAN", "program": "dft", "known_error": "In our tests on 74 crystals, 83 quadrupole couplings of various elements lay typically 10% from the measured ones, and within 25% four times in five, though small ones can be far off."}, "notes": ["The gradients are for atoms at rest. Vzz is the tensor's principal value of largest size. A coupling is the size of eQVzz/h, for the isotope's tabulated quadrupole moment Q (Stone, IAEA, INDC(NDS)-0833, 2021). A site's number counts its element's sites in the structure's order.", "The remaining notes are on the crystal's structure and ground state.", "r²SCAN puts Cu's and Ag's filled d levels too high, so such a compound's gap is typically 0.8 to 1.5 eV too narrow, and can close."], "caution": "Some of these results are doubtful; see the notes after them.", "structure": {"cell": {"a": 8.962, "b": 10.036, "c": 6.3}, "sites": [["Ag", "4g", 0.2068, 0.09, 0], ["Ag", "8h", 0.0658, 0.879, 0.2207], ["Ag", "8h", 0.1085, 0.3788, 0.264], ["Si", "4g", 0.2383, 0.6193, 0], ["O", "4g", 0.2638, 0.4562, 0], ["O", "4g", 0.3995, 0.6983, 0], ["O", "8h", 0.1465, 0.6581, 0.2168]], "relaxed_in": "r²SCAN", "starting_structure": "a calculated one from the Materials Project"}, "values": {"sites": {"Ag1": {"Vzz_1e21_V_per_m2": 12.6, "asymmetry": 0.08}, "Ag2": {"Vzz_1e21_V_per_m2": -4.99, "asymmetry": 0.63}, "Ag3": {"Vzz_1e21_V_per_m2": 12.9, "asymmetry": 0.53}, "Si": {"Vzz_1e21_V_per_m2": 0.69, "asymmetry": 0.46}, "O1": {"Vzz_1e21_V_per_m2": -2.51, "asymmetry": 0.79, "Vzz_axis": "at 73° to its shortest bond (to Si)", "isotope": "17O", "quadrupole_coupling_size_MHz": 1.56, "highest_NQR_line_MHz": 0.427}, "O2": {"Vzz_1e21_V_per_m2": 3.13, "asymmetry": 0.19, "Vzz_axis": "at 27° to its shortest bond (to Si)", "isotope": "17O", "quadrupole_coupling_size_MHz": 1.94, "highest_NQR_line_MHz": 0.577}, "O3": {"Vzz_1e21_V_per_m2": 2.64, "asymmetry": 0.9, "Vzz_axis": "towards a neighbouring Si", "isotope": "17O", "quadrupole_coupling_size_MHz": 1.64, "highest_NQR_line_MHz": 0.44}}}, "ground_state": {"method": "r²SCAN", "program": "dft", "energy_above_hull_meV_per_atom": 8, "magnetic_order": "none"}, "notes_on_the_results": {"notes": ["By Löwdin's projections, O1's p orbital along the axis of Vzz holds 1.77 electrons, and the two across it 1.70 each on average; O2's p orbital along the axis of Vzz holds 1.66 electrons, and the two across it 1.75 each on average; O3's p orbital along the axis of Vzz holds 1.68 electrons, and the two across it 1.76 each on average. These counts move charge from anions to cations, so they compare only between sites with like neighbours, and to about 0.03 electron. In our tests an imbalance of under 0.2 electron followed the gradient poorly.", "Where the asymmetry is near 1, Vzz's sign and axis say little."]}, "run_times": {"this_property": ["r²SCAN single point with electric field gradients (40 atoms, 72 k-points): 24 s on 16 vCPUs (AMD EPYC).", "r²SCAN single point (40 atoms, 72 k-points): 35 s on 16 vCPUs (AMD EPYC).", "Together these used 16 vCPU-minutes."]}}